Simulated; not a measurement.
{"material": "Ir(001) on Ta₂O₅(111) (B-type pentoxide structure)", "family": "metal films on oxides and halides", "design": {"metal": "Ir(001)", "substrate": "Ta2O5(111)"}, "interface": "Ir(001) on Ta₂O₅(111) (B-type pentoxide structure)", "metal_structure": "fcc", "model": "A clean film on a clean face, at 0 K. It is strained to a common cell with at least six of its atoms to a layer, and never to a smaller one or a multiple of that, even where the two lattices match, so it usually meets the face at many different sites. The work of adhesion is the work to part them, or twice the metal's surface energy if that is less. The contact angle follows from it by the Young–Dupré equation.", "method": "r²SCAN+rVV10 with PAW at 450 eV, in the DFT code. The learned potential PET-MAD searched for the face's reconstruction and the film's placing, and DFT relaxed the lowest that it found, with the ceramic's lower half held and the film's outer layers rigid. There is no dipole correction. Each material's crystal and surface energy, and an insulator's band edges, were calculated once beforehand, and aren't among this design's timed runs.", "check_against_measurements": {"summary": "The work of adhesion was compared with published wetting, mostly read at second hand (Harding 1970, Ogino 1973, Li 1992, Gladkikh 2015, and others). Nearly all is of liquid drops, whose works were divided by 0.78, the median ratio of the liquids' measured tensions to the calculated surface energies. On 46 pairs, changes were 0.73 J/m² off, against 0.84 for predicting none, but changes of substrate alone were no better than predicting none, and Fe, Co and Ni on silica came out about 1 J/m² too low. So the least change is supported only for a change of metal. A single contact angle, fitted to all pairs, does better, at 0.60. Pairs that reacted in the laboratory were left out, though some are allowed here, such as Ti on MgO. The angle was not scored, and the height and the barrier are unchecked. Three pairs that were found later, on Y₂O₃ and BaTiO₃, were missed by 0.4 to 0.6 J/m², and leave those figures nearly as they are. Only 16 of the listed crystals were compared, so the rest are unchecked, as are films of Sb, Bi and compounds.", "properties": {"work of adhesion": {"bar": "missed, with an error in a change of 0.73 J/m² where at most 0.45 was allowed, and 73% of signs right where 80% were needed", "least_change_taken_as_resolved": "0.8 J/m²"}}, "failed": {"a work of adhesion's change between two substrates": "an error in a change of 0.68 J/m², against a bar of 0.45 and 0.60 for predicting no change"}}, "warnings": ["There is no Hubbard U, and no spin unless the metal is a magnet, so electrons that pass to the oxide's cations are poorly described."], "caution": "Some of these results are doubtful; see the notes after them.", "work_of_adhesion_J_per_m2": 1.27, "work_to_part_J_per_m2": 1.27, "work_to_part_before_sides_relax_J_per_m2": 2.44, "work_to_part_by_PET_MAD_J_per_m2": 0.75, "given_back_as_sides_relax_J_per_m2": {"film": 0.16, "ceramic": 1.01}, "contact_angle_degrees": 130, "metal_surface_energy_J_per_m2": 3.55, "ceramic_surface_energy_mean_of_both_faces_J_per_m2": 1.17, "first_layer_above_highest_ceramic_atom_angstrom": 1.66, "first_layer_to_nearest_ceramic_atom": {"Ir–O": {"least_angstrom": 2.02, "mean_angstrom": 2.55, "film_atoms": 14, "film_atoms_near_the_least": 6, "near_means_within_angstrom": 0.35}, "Ir–Ta": {"least_angstrom": 2.61, "mean_angstrom": 3.23, "film_atoms": 14, "film_atoms_near_the_least": 4, "near_means_within_angstrom": 0.35}}, "in_the_top_angstrom_of_a_cell_of_the_bare_face": "5 O and 2 Ta", "area_angstrom2": 100.1, "film_principal_strains": [0.035, -0.0599], "angle_as_laid_between_film_shortest_in_plane_bond_and_face_shortest_repeat_degrees": 37.4, "k_mesh": [4, 2, 1], "electron_barrier_with_HSE06_edges_eV": 1.53, "ceramic_HSE06_gap_on_its_mesh_eV": 4.79, "barrier_range_over_the_middle_atoms_eV": 0.53, "barrier_definition": "The bulk's HSE06 conduction edge, lined up on the electrostatic potential at the slab's middle atoms, less the slab's r²SCAN+rVV10 Fermi level. The range is the span of those atoms' line-ups. That span is between single sites of a thin, relaxed slab, and isn't the mean's error. In 173 test designs the innermost atoms alone moved the mean by at most about 0.25 eV.", "bulk_HSE06_and_r2SCAN_edges_seconds_on_16_CPUs": 100, "crystals": ["Ta₂O₅ is indexed in C2/c, with a = 12.782 Å, b = 4.846 Å, c = 5.512 Å, β = 104.2°, as DFT relaxed it. It started from the Crystallography Open Database's entry 1528678, of Nb2O5, which PET-MAD relaxed first."], "structure_relaxed_by_PET_MAD": {"cell_angstrom": [[-0.453, 7.325, 0.0], [-13.669, 0.0, 0.0], [0.0, 0.0, 28.175]], "elements": ["O", "O", "O", "O", "O", "O", "Ta", "Ta", "O", "O", "Ta", "Ta", "O", "O", "O", "O", "Ta", "Ta", "O", "O", "Ta", "Ta", "O", "O", "O", "O", "O", "O", "O", "O", "O", "O", "O", "O", "Ta", "Ta", "O", "O", "Ta", "Ta", "O", "O", "O", "O", "Ta", "Ta", "O", "O", "Ta", "Ta", "O", "O", "O", "O", "O", "O", "O", "O", "O", "O", "O", "O", "Ta", "Ta", "O", "O", "Ta", "Ta", "O", "O", "O", "O", "Ta", "Ta", "O", "O", "Ta", "Ta", "O", "O", "O", "O", "O", "O", "Ir", "Ir", "Ir", "Ir", "Ir", "Ir", "Ir", "Ir", "Ir", "Ir", "Ir", "Ir", "Ir", "Ir", "Ir", "Ir", "Ir", "Ir", "Ir", "Ir", "Ir", "Ir", "Ir", "Ir", "Ir", "Ir", "Ir", "Ir", "Ir", "Ir", "Ir", "Ir", "Ir", "Ir", "Ir", "Ir", "Ir", "Ir", "Ir", "Ir", "Ir", "Ir", "Ir", "Ir", "Ir", "Ir", "Ir", "Ir", "Ir", "Ir", "Ir", "Ir", "Ir", "Ir", "Ir", "Ir"], "positions_angstrom": [[-4.192, 1.044, 5.5], [-11.027, 1.044, 5.5], [-13.609, 6.979, 5.936], [-6.774, 6.979, 5.936], [-6.248, 2.85, 6.247], [-13.083, 2.85, 6.247], [-4.344, 2.67, 6.421], [-11.179, 2.67, 6.421], [-2.36, 2.781, 6.409], [-9.194, 2.781, 6.409], [-4.764, 6.576, 6.381], [-11.599, 6.576, 6.381], [-4.421, 4.797, 5.952], [-11.256, 4.797, 5.952], [-1.029, 4.953, 7.202], [-7.863, 4.953, 7.202], [-0.874, 3.128, 7.468], [-7.709, 3.128, 7.468], [-2.901, 6.97, 7.013], [-9.735, 6.97, 7.013], [-1.045, 6.835, 7.433], [-7.88, 6.835, 7.433], [-5.647, 6.394, 7.989], [-12.482, 6.394, 7.989], [-4.453, 2.05, 8.139], [-11.288, 2.05, 8.139], [-0.198, 1.28, 8.318], [-7.032, 1.28, 8.318], [-6.246, 3.772, 9.036], [-13.081, 3.772, 9.036], [-1.99, 3.111, 9.109], [-8.824, 3.111, 9.109], [-1.056, 6.126, 9.492], [-7.891, 6.126, 9.492], [-5.827, 5.528, 9.813], [-12.662, 5.528, 9.813], [-3.92, 5.445, 9.83], [-10.754, 5.445, 9.83], [-5.615, 1.891, 9.84], [-12.45, 1.891, 9.84], [-5.28, 0.135, 10.263], [-12.114, 0.135, 10.263], [-2.404, 0.711, 10.404], [-9.238, 0.711, 10.404], [-2.503, 6.274, 10.82], [-9.349, 6.285, 10.796], [-4.198, 2.642, 10.861], [-11.086, 2.775, 10.818], [-2.25, 2.617, 10.837], [-9.205, 2.692, 10.822], [-0.244, 2.071, 11.142], [-7.099, 2.088, 11.197], [-6.173, 5.032, 11.574], [-12.984, 5.01, 11.585], [-1.908, 4.388, 11.673], [-8.72, 4.415, 11.652], [-1.091, 6.847, 12.372], [-8.002, 6.907, 12.375], [-3.701, 6.275, 12.444], [-10.539, 6.131, 12.46], [-2.254, 1.784, 12.899], [-9.222, 1.87, 12.676], [-0.116, 1.223, 13.254], [-7.244, 1.42, 13.111], [-5.374, 1.207, 13.462], [-11.891, 1.207, 13.162], [-0.469, 4.926, 13.156], [-7.303, 5.083, 13.162], [-7.059, 3.286, 13.615], [-0.232, 3.139, 13.603], [-4.069, 3.733, 13.745], [-10.884, 3.514, 13.98], [-3.726, 1.896, 14.084], [-10.365, 1.701, 14.239], [-5.892, 5.81, 14.15], [-12.768, 5.452, 14.328], [-3.89, 5.618, 14.152], [-10.792, 5.415, 14.123], [-1.941, 5.312, 14.455], [-8.829, 5.298, 14.487], [-0.061, 0.741, 15.024], [-8.346, 1.182, 14.719], [-3.586, 7.5, 14.867], [-11.001, 7.192, 14.97], [-13.281, 8.285, 16.839], [-15.316, 9.969, 16.951], [-8.779, 8.778, 16.747], [-11.31, 10.08, 16.81], [-13.501, 11.952, 16.908], [-15.766, 5.179, 16.588], [-3.471, 7.77, 16.902], [-6.094, 8.843, 16.722], [-7.392, 11.092, 16.917], [-9.787, 12.196, 16.595], [-11.103, 6.766, 16.936], [-4.126, 10.434, 16.462], [-5.319, 12.785, 16.856], [-7.24, 6.539, 16.814], [-13.012, 6.448, 18.802], [-15.091, 7.962, 18.78], [-9.152, 6.95, 18.755], [-11.274, 8.492, 18.869], [-13.251, 10.112, 18.767], [-15.274, 11.713, 18.87], [-3.203, 5.913, 18.821], [-5.297, 7.444, 18.825], [-7.362, 9.036, 18.924], [-9.426, 10.557, 18.711], [-11.398, 12.188, 18.717], [-3.452, 9.549, 18.856], [-5.513, 11.09, 18.867], [-7.558, 12.684, 18.993], [-13.137, 8.249, 20.758], [-15.186, 9.819, 20.758], [-9.264, 8.773, 20.758], [-11.313, 10.342, 20.758], [-13.363, 11.912, 20.758], [-14.96, 6.156, 20.758], [-3.34, 7.726, 20.758], [-5.39, 9.296, 20.758], [-7.44, 10.866, 20.758], [-9.49, 12.435, 20.758], [-11.087, 6.68, 20.758], [-3.567, 11.389, 20.758], [-5.617, 12.959, 20.758], [-7.214, 7.203, 20.758], [-13.024, 6.418, 22.675], [-15.073, 7.988, 22.675], [-9.15, 6.941, 22.675], [-11.2, 8.511, 22.675], [-13.25, 10.081, 22.675], [-15.3, 11.65, 22.675], [-3.227, 5.895, 22.675], [-5.277, 7.465, 22.675], [-7.327, 9.034, 22.675], [-9.377, 10.604, 22.675], [-11.426, 12.174, 22.675], [-3.454, 9.558, 22.675], [-5.504, 11.127, 22.675], [-7.553, 12.697, 22.675]]}, "structure_relaxed_by_DFT": {"cell_angstrom": [[-0.453, 7.325, 0.0], [-13.669, 0.0, 0.0], [0.0, 0.0, 28.175]], "elements": ["O", "O", "O", "O", "O", "O", "Ta", "Ta", "O", "O", "Ta", "Ta", "O", "O", "O", "O", "Ta", "Ta", "O", "O", "Ta", "Ta", "O", "O", "O", "O", "O", "O", "O", "O", "O", "O", "O", "O", "Ta", "Ta", "O", "O", "Ta", "Ta", "O", "O", "O", "O", "Ta", "Ta", "O", "O", "Ta", "Ta", "O", "O", "O", "O", "O", "O", "O", "O", "O", "O", "O", "O", "Ta", "Ta", "O", "O", "Ta", "Ta", "O", "O", "O", "O", "Ta", "Ta", "O", "O", "Ta", "Ta", "O", "O", "O", "O", "O", "O", "Ir", "Ir", "Ir", "Ir", "Ir", "Ir", "Ir", "Ir", "Ir", "Ir", "Ir", "Ir", "Ir", "Ir", "Ir", "Ir", "Ir", "Ir", "Ir", "Ir", "Ir", "Ir", "Ir", "Ir", "Ir", "Ir", "Ir", "Ir", "Ir", "Ir", "Ir", "Ir", "Ir", "Ir", "Ir", "Ir", "Ir", "Ir", "Ir", "Ir", "Ir", "Ir", "Ir", "Ir", "Ir", "Ir", "Ir", "Ir", "Ir", "Ir", "Ir", "Ir", "Ir", "Ir", "Ir", "Ir"], "positions_angstrom": [[-4.192, 1.044, 5.5], [-11.027, 1.044, 5.5], [-13.609, 6.979, 5.936], [-6.774, 6.979, 5.936], [-6.248, 2.85, 6.247], [-13.083, 2.85, 6.247], [-4.344, 2.67, 6.421], [-11.179, 2.67, 6.421], [-2.36, 2.781, 6.409], [-9.194, 2.781, 6.409], [-4.764, 6.576, 6.381], [-11.599, 6.576, 6.381], [-4.421, 4.797, 5.952], [-11.256, 4.797, 5.952], [-1.029, 4.953, 7.202], [-7.863, 4.953, 7.202], [-0.874, 3.128, 7.468], [-7.709, 3.128, 7.468], [-2.901, 6.97, 7.013], [-9.735, 6.97, 7.013], [-1.045, 6.835, 7.433], [-7.88, 6.835, 7.433], [-5.647, 6.394, 7.989], [-12.482, 6.394, 7.989], [-4.453, 2.05, 8.139], [-11.288, 2.05, 8.139], [-0.198, 1.28, 8.318], [-7.032, 1.28, 8.318], [-6.246, 3.772, 9.036], [-13.081, 3.772, 9.036], [-1.99, 3.111, 9.109], [-8.824, 3.111, 9.109], [-1.056, 6.126, 9.492], [-7.891, 6.126, 9.492], [-5.827, 5.528, 9.813], [-12.662, 5.528, 9.813], [-3.92, 5.445, 9.83], [-10.754, 5.445, 9.83], [-5.615, 1.891, 9.84], [-12.45, 1.891, 9.84], [-5.28, 0.135, 10.263], [-12.114, 0.135, 10.263], [-2.404, 0.711, 10.404], [-9.238, 0.711, 10.404], [-2.522, 6.276, 10.855], [-9.355, 6.287, 10.811], [-4.204, 2.653, 10.849], [-11.09, 2.783, 10.81], [-2.256, 2.615, 10.852], [-9.211, 2.684, 10.83], [-0.239, 2.079, 11.113], [-7.084, 2.085, 11.188], [-6.172, 4.998, 11.548], [-12.95, 5.044, 11.604], [-1.878, 4.387, 11.656], [-8.714, 4.412, 11.626], [-1.086, 6.839, 12.356], [-7.987, 6.9, 12.339], [-3.71, 6.262, 12.418], [-10.544, 6.149, 12.422], [-2.241, 1.812, 12.855], [-9.193, 1.887, 12.669], [-0.117, 1.218, 13.236], [-7.236, 1.398, 13.109], [-5.375, 1.194, 13.492], [-11.904, 1.185, 13.136], [-0.464, 4.919, 13.163], [-7.311, 5.053, 13.133], [-7.06, 3.27, 13.625], [-0.218, 3.133, 13.56], [-4.076, 3.709, 13.673], [-10.916, 3.496, 13.775], [-3.704, 1.856, 14.094], [-10.368, 1.683, 14.242], [-5.909, 5.843, 14.062], [-12.8, 5.352, 14.466], [-3.931, 5.549, 14.143], [-10.819, 5.347, 14.058], [-1.949, 5.288, 14.382], [-8.856, 5.291, 14.387], [-0.075, 0.753, 15.008], [-8.371, 1.112, 14.679], [-3.458, 7.467, 14.73], [-11.032, 7.16, 14.86], [-13.157, 8.289, 16.764], [-15.255, 9.987, 16.831], [-8.767, 8.738, 16.682], [-11.235, 10.13, 16.685], [-13.45, 12.008, 16.742], [-15.713, 5.172, 16.494], [-3.46, 7.799, 16.761], [-6.083, 8.717, 16.52], [-7.3, 11.016, 16.833], [-9.741, 12.201, 16.459], [-11.049, 6.719, 16.829], [-4.11, 10.45, 16.379], [-5.258, 12.815, 16.77], [-7.227, 6.443, 16.638], [-12.931, 6.455, 18.679], [-15.002, 7.978, 18.64], [-9.08, 6.923, 18.609], [-11.206, 8.498, 18.7], [-13.165, 10.148, 18.621], [-15.192, 11.704, 18.747], [-3.122, 5.927, 18.719], [-5.2, 7.476, 18.709], [-7.255, 9.072, 18.778], [-9.34, 10.563, 18.585], [-11.324, 12.181, 18.616], [-3.379, 9.553, 18.722], [-5.425, 11.114, 18.759], [-7.437, 12.724, 18.846], [-13.059, 8.263, 20.63], [-15.109, 9.833, 20.63], [-9.186, 8.786, 20.63], [-11.236, 10.356, 20.63], [-13.286, 11.926, 20.63], [-14.882, 6.17, 20.63], [-3.263, 7.74, 20.63], [-5.313, 9.309, 20.63], [-7.363, 10.879, 20.63], [-9.412, 12.449, 20.63], [-11.009, 6.693, 20.63], [-3.489, 11.402, 20.63], [-5.539, 12.972, 20.63], [-7.136, 7.216, 20.63], [-12.946, 6.432, 22.548], [-14.996, 8.001, 22.548], [-9.073, 6.955, 22.548], [-11.123, 8.524, 22.548], [-13.172, 10.094, 22.548], [-15.222, 11.664, 22.548], [-3.15, 5.908, 22.548], [-5.2, 7.478, 22.548], [-7.249, 9.048, 22.548], [-9.299, 10.618, 22.548], [-11.349, 12.187, 22.548], [-3.376, 9.571, 22.548], [-5.426, 11.141, 22.548], [-7.476, 12.71, 22.548]]}, "notes_on_the_results": {"warnings": ["The first layer's atoms have moved sideways against one another by 0.5 Å in rms, so that layer has turned or rearranged under the rest of the film, and the results are for that structure. In PET-MAD this placing takes 0.75 J/m² to part, against a median of 0.65 for all 16.", "Relaxed from where they part, the two sides would give 1.35 J/m². The work to part is less, since a side lies lower when it's relaxed as it was first made."]}, "run_times": ["search of a film's placings with PET-MAD (140 atoms): 409 s on 16 vCPUs (AMD EPYC).", "r²SCAN+rVV10 relaxation of a slab, 5 runs (56 to 140 atoms): 148 to 1,201 s each on 16 vCPUs (AMD EPYC, Intel Xeon).", "r²SCAN+rVV10 levels of a slab (140 atoms): 256 s on 16 vCPUs (Intel Xeon)."]}